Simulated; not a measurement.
{"material": "amorphous Hf₉₁La₉ oxide", "nominal_atomic_percent": {"Hf": 30.8, "La": 3.05, "O": 66.16}, "how_its_cells_were_made": "The learned potential PET-MAD-S 1.6 cooled 6 melts of about 100 atoms (starting temperature 4200 to 4500 K) at 93 to 99 K/ps, with its pressure corrected to DFT's, to 45% of their starting temperature, and then to 300 K in a few ps. VASP, in r²SCAN+rVV10 without spin, then relaxed each glass's atoms and volume at 0 K. Springs kept the hot anions from pairing. So fast a quench leaves more disorder than a real glass has, and the composition may really crystallise or unmix.", "cell": "Number 1 of 6. One cell's values scatter about the glass's.", "atoms_in_the_cell": {"Hf": 31, "La": 4, "O": 68}, "structure": {"method": "A learned potential's quench, last relaxed in r²SCAN+rVV10 by our DFT code.", "cubic_cell_side_angstrom": 10.945, "positions_angstrom": {"Hf": [[3.95, 6.6, 5.78], [4.49, 0.52, 0.67], [10.26, 3.38, 6.95], [5.32, 3.54, 10.52], [7.06, 7.7, 5.07], [8.39, 10.78, 6.81], [9.57, 5.81, 4.58], [5.11, 5.43, 3.03], [3.58, 5.72, 8.89], [7.14, 0.17, 3.17], [8.55, 7.77, 8.33], [0.02, 1.38, 0.93], [0.07, 10.57, 9.42], [1.99, 9.35, 0.84], [4.94, 2.69, 4.82], [5.62, 1.58, 7.85], [9.93, 1.54, 4.41], [0.9, 7.04, 6.58], [4.92, 8.6, 2.26], [6.83, 4.82, 7.16], [10.42, 4.43, 1.8], [4.89, 10.17, 5.6], [2.01, 0.28, 3.45], [2.99, 9.25, 8.57], [7.46, 3.18, 2.08], [1.43, 3.34, 9.44], [0.12, 6.92, 10.26], [8.47, 2.66, 9.38], [2.53, 3.12, 1.93], [2.05, 6.94, 2.82], [2.26, 0.94, 6.67]], "La": [[10.02, 8.98, 2.95], [1.75, 4.06, 5.0], [7.68, 10.25, 10.56], [7.31, 6.3, 0.05]], "O": [[5.02, 5.7, 7.36], [7.98, 8.73, 6.58], [10.57, 7.58, 5.14], [9.29, 7.95, 10.34], [2.53, 8.24, 6.85], [0.74, 3.11, 2.95], [6.26, 2.99, 6.29], [1.51, 9.2, 3.0], [5.74, 9.83, 0.9], [10.89, 5.21, 6.28], [9.47, 2.64, 1.46], [3.46, 3.61, 9.42], [9.94, 5.51, 0.22], [3.28, 7.86, 1.3], [6.46, 1.34, 1.62], [5.46, 0.79, 4.28], [8.12, 1.89, 3.57], [10.35, 3.42, 9.06], [3.92, 2.09, 6.57], [7.63, 1.05, 8.44], [1.05, 1.29, 5.07], [6.04, 6.98, 2.0], [3.03, 5.09, 2.34], [9.52, 1.04, 10.28], [3.26, 10.3, 10.47], [6.14, 9.3, 3.91], [3.0, 10.64, 5.15], [2.02, 1.04, 1.51], [4.12, 2.52, 0.91], [10.86, 0.47, 2.91], [0.1, 10.28, 0.55], [1.55, 5.48, 9.65], [3.67, 10.36, 2.32], [8.45, 7.35, 3.69], [5.91, 6.11, 4.82], [3.72, 7.63, 9.27], [6.27, 3.35, 8.71], [1.01, 3.41, 0.53], [1.32, 2.76, 7.34], [8.67, 4.78, 2.79], [3.15, 2.25, 3.67], [1.36, 10.59, 7.87], [7.02, 8.47, 9.4], [9.73, 1.38, 6.5], [9.41, 9.93, 8.37], [10.6, 7.22, 8.2], [7.74, 5.95, 8.67], [5.19, 8.27, 6.06], [2.52, 5.65, 7.07], [3.97, 7.3, 3.66], [8.31, 10.08, 1.92], [5.92, 4.49, 1.37], [1.06, 1.37, 9.93], [1.25, 8.82, 9.8], [5.33, 1.25, 9.88], [3.98, 4.6, 4.81], [7.51, 3.5, 10.9], [4.06, 10.72, 7.56], [0.25, 5.77, 3.15], [2.02, 6.49, 4.82], [6.41, 0.11, 6.57], [0.77, 7.57, 1.17], [6.11, 3.69, 3.58], [8.76, 10.67, 4.7], [8.12, 6.03, 6.02], [8.44, 3.6, 7.55], [9.93, 3.52, 4.9], [5.2, 5.47, 10.1]]}}, "density": {"method": "The volume that VASP's r²SCAN+rVV10 gave after the learned potential's quench.", "known_error": "It was 4% from the measured density (root mean square) in 45 oxide glasses and dense films.", "g_per_cm3": 9.09}, "thermal_conductivity": {"method": "Calculated by the harmonic theory of Allen and Feldman, in r²SCAN+rVV10 without spin, by our plane-wave PAW DFT code. That relaxed the cell's atoms again at its volume, to 0.003 eV/Å, and found its force constants by perturbation theory, at 500 eV and Γ. They were interpolated to 4×4×4 wavevectors, with the long-ranged forces of the Born charges. A mode's diffusivity sums its couplings to the others by the heat flux, and we gave that sum's delta function a Gaussian's standard deviation of 1.1 meV, which is four spacings of the lower half of the modes. The modes have Bose–Einstein statistics, and the structure is frozen at every temperature. Anharmonicity, the long free paths of sound waves, any electrons' heat and a film's interfaces are left out.", "known_error": "It usually reads low, and it failed its check on films. For about 55 bulk oxide glasses at room temperature, it gave a median 0.8 of the measured value, and 0.65 to 1.1 for eight in ten. About a quarter of those were measured as diffusivities, which we multiplied by our own heat capacities. For 19 oxide and nitride films the median was 0.8 too, but that range was 0.5 to 1.6, and it predicted the changes between one laboratory's films no better than assuming none. In–Zn and In–Ga–Zn oxides read 0.45 to 0.75, and no oxide of Hf or Zr could be checked. Other temperatures are nearly unchecked, and the cold values can be much lower still, as Si₃N₄'s was at 100 K.", "at_300_k_w_per_m_k": 0.832, "along_x_y_and_z_at_300_k_w_per_m_k": [0.885, 0.789, 0.821], "by_temperature_w_per_m_k": {"100 K": 0.413, "150 K": 0.568, "200 K": 0.686, "250 K": 0.771, "300 K": 0.832, "400 K": 0.907, "500 K": 0.948, "600 K": 0.973}}, "dielectric_response": {"method": "Perturbation theory in r²SCAN+rVV10 by our DFT code, on a shifted 2×2×2 mesh, with the ions' part from the harmonic modes at Γ. One soft mode can dominate that part in a cell.", "known_error": "These weren't themselves checked against measurements. In 356 oxide cells both constants were a median 2% above those of a method in VASP, whose static constant erred by about 25% against measured oxides. That one was 1.6 to 1.8 times too high for five of nine films with much La or Zr, and only 0.4 to 0.6 of the four highest measured constants, those of Nb₂O₅, SrTa₂O₆, LaLuO₃ and a bismuth borate.", "electronic_dielectric_constant": 4.36, "static_dielectric_constant": 20.8, "mean_born_charges_e": {"Hf": 5.0, "La": 4.26, "O": -2.53}}, "run_times": ["r²SCAN+rVV10 relaxation, perturbation theory with a field and Allen–Feldman sums in our DFT code (103 atoms): 801 s on 16 vCPUs (AMD EPYC)."]}